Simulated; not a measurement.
{"formula": "Fe(H2PO4)3", "space_group": "R-3c", "property": "Bader charges", "method": {"name": "r²SCAN+U (U = 2.5 eV on Fe), with Bader's analysis of the density", "program": "our DFT code", "known_error": "In our tests on over 100 crystals, our DFT code's and VASP's mean charges of an element differed by 0.01 e in the median, and by about 0.3 e at most, in perchlorates, where our DFT code's match a calculation with all the electrons."}, "notes": ["Sites are numbered by element in the order of the structure's list, and are given only where an element's atoms differ by 0.05 e or more.", "A Bader charge is not an oxidation state: in a salt it's usually smaller, and in an alloy it also counts how the atoms share the space.", "Our own script averages the atoms' charges, and gives any maximum of the density on a bond between two like atoms of a non-metal or metalloid to those atoms.", "The remaining notes are on the crystal's structure and ground state.", "In our tests on oxides, the gap in r²SCAN with a U missed measured ones by 0.5 eV on average, and was about as often too wide as too narrow.", "r²SCAN+U can choose the wrong magnetic order, or give one to a crystal that really has none."], "caution": "The crystal's structure or ground state is in some doubt; see the notes after the results.", "values": {"mean_charges_e": {"Fe": 2.08, "H": 0.64, "P": 3.89, "O": -1.46}, "charges_of_unlike_sites_e": {"O1": -1.42, "O2": -1.51}, "mean_basin_volumes_Å3": {"Fe": 7.5, "H": 2.2, "P": 2.8, "O": 16.7}}, "structure": {"cell": {"a": 9.043, "c": 22.833}, "sites": [["Fe", "6b", 0, 0, 0], ["H", "36f", 0.1398, 0.2626, 0.386], ["P", "18e", 0.4537, 0, 0.25], ["O", "36f", 0.0634, 0.4235, 0.5369], ["O", "36f", 0.0546, 0.2017, 0.0516]], "relaxed_in": "r²SCAN+U (U = 2.5 eV on Fe)", "starting_structure": "a calculated one from the Materials Project"}, "ground_state": {"method": "r²SCAN+U", "program": "our DFT code", "energy_above_hull_meV_per_atom": 22, "magnetic_order": "antiferromagnetic"}, "notes_on_the_results": {"notes": ["The basins leave out 15% of the cell, where the density is under 0.001 electrons per bohr³.", "The remaining notes are on the crystal's structure and ground state.", "The crystal's relaxation moved far from the starting structure."]}, "run_times": {"this_property": ["Our DFT code, r²SCAN+U single point with Bader charges (44 atoms, 4×4×4 k-mesh, spin-polarised): 32 s on 16 vCPUs (AMD EPYC)."]}}